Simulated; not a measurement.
{"formula": "CaCu2GaAl", "space_group": "P4/nmm", "property": "orbital make-up of the electronic states", "method": {"name": "r²SCAN, with Löwdin's projections of the states", "program": "our DFT code", "known_error": "In our tests on 61 crystals, our DFT code and VASP agreed within 0.05 eV on a centre and 1 point on a share nine times in ten, but another choice of orbitals often changes a share by 10 to 60% of itself, and typically moves a centre by 0.1 eV, or by 0.3 for an early metal's d and 0.7 for a metal's p."}, "notes": ["Our DFT code projects the states on free atoms' orbitals, made orthogonal by Löwdin's method, and our own script averages over energy, so counts and shares are approximate.", "A shell's centre is the mean energy of the middle 80% of its filled states, over all its element's atoms, and its marks are the means around their 10% and 90% points. Its count includes its share of the bonds, so a formally empty shell has one too.", "Energies are from the Fermi level, and states are counted down to −12 eV, or −17 for Ga 4s, Ga 4p and Al 3p. A shell may have gaps between its marks, so its centre is a mean and needn't be a level. Weight in a distant band can pull a mark far out, and the centre too.", "Densities of states are of both spins, and are converged to about 5%, except beside narrow peaks and in dips. Those at the Fermi level are averaged over about 0.1 eV, so beside a steep edge they take in its tail.", "The rest of the states lies in shells that aren't named, such as most elements' outer s, or in no orbital, as between the atoms. Most metals' empty p shells aren't projected on, so their neighbours' counts and shares take in part of that weight.", "The empty d shell of Ca is projected on for the shares, and not for the counts.", "The d shell of Ca is wide enough to take in part of the neighbours' states, so its weight at the Fermi level can be too high."], "structure": {"origin_choice": 2, "cell": {"a": 4.187, "c": 10.078}, "sites": [["Ca", "2c", 0.25, 0.25, 0.2518], ["Cu", "2a", 0.75, 0.25, 0], ["Cu", "2c", 0.25, 0.25, 0.6333], ["Ga", "2b", 0.75, 0.25, 0.5], ["Al", "2c", 0.25, 0.25, 0.8771]], "relaxed_in": "r²SCAN", "starting_structure": "a calculated one from the Open Quantum Materials Database"}, "values": {"filled_shells": {"Cu 3d": {"electrons_per_atom": 9.7, "centre_eV": -3.44, "lower_mark_eV": -4.1, "upper_mark_eV": -2.7}, "Ga 4s": {"electrons_per_atom": 1.3, "centre_eV": -6.25, "lower_mark_eV": -9.2, "upper_mark_eV": -1.8}, "Ga 4p": {"electrons_per_atom": 2.6, "centre_eV": -2.89, "lower_mark_eV": -7.2, "upper_mark_eV": -0.4}, "Al 3p": {"electrons_per_atom": 2.8, "centre_eV": -2.44, "lower_mark_eV": -5.3, "upper_mark_eV": -0.3}}, "states_at_the_fermi_level_per_eV_per_atom": 0.43, "mean_states_per_eV_per_atom_in_ranges_from_the_fermi_level": {"−1.5 to 0 eV": 0.44, "−0.3 to 0 eV": 0.46, "0 to 0.3 eV": 0.41, "0 to 1.5 eV": 0.36}, "shares_at_the_fermi_level_percent": {"Al 3p": 31, "Ca 3d": 22, "Ga 4p": 21, "Cu 3d": 10, "Ga 4s": 2, "the rest": 14}, "states_at_the_fermi_level_per_eV_per_atom_of_its_element": {"Ca 3d": 0.47, "Cu 3d": 0.1, "Ga 4s": 0.051, "Ga 4p": 0.46, "Al 3p": 0.66}}, "ground_state": {"method": "r²SCAN", "program": "our DFT code", "energy_above_hull_meV_per_atom": 97, "magnetic_order": "none"}, "notes_on_the_results": {"notes": ["Within 1.5 eV of the Fermi level the density of states, per eV and atom and averaged over about 0.1 eV, is highest (0.48) at −0.30 eV. Within 1.5 eV of the Fermi level it is lowest (0.29) at the upper end of that range."]}, "run_times": {"this_property": ["Our DFT code, r²SCAN single point with density of states, 2 runs (10 atoms, 324 k-points, 1,792-point k-mesh for the density of states): 11 to 18 s each on 16 vCPUs (AMD EPYC).", "Of these, the runs added for the analysis of the shells (methods run: r²SCAN) used 4.8 vCPU-minutes.", "Of these, the runs added for the analysis of the Fermi level (methods run: r²SCAN) used 2.9 vCPU-minutes.", "A calculation may also rest on runs that weren't added for it."]}}